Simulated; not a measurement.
{"formula": "KHg2MnBr8", "space_group": "P-1", "property": "relaxed structure and formation energy", "method": {"name": "r²SCAN+U+rVV10 (U = 1.7 eV on Mn)", "program": "dft", "known_error": "On oxides and halides with a U in our tests, it missed measured formation enthalpies by 0.03 eV per atom and volumes by 2% on average. Its competing phases and elements may have used any of our builds. Put on one zero, their energies agreed within 0.13 meV per atom in nine of ten, but about one magnetic run in fifty ended in another state."}, "notes": ["The values with spin–orbit coupling rest on a further run, with no atom moved and the spins started along c. All the others leave it out.", "The hull is built from a list of measured and predicted phases of these elements, in the same method. Most of those were relaxed by a learned potential and then loosely by DFT, which in a few left the potential's cell as it was.", "The energies of the metals with a U, and of O₂, F₂ and Cl₂, each have a shift that is fitted to measured formation enthalpies.", "A label such as Br1 counts that element's sites, in the structure's order.", "The formation energy is relative to bcc K, solid Hg, Mn's fitted energy and solid Br₂.", "Our list of phases has no other structure of this formula, so none was compared.", "In our tests on five chlorides and bromides, the gap in r²SCAN with a U was up to 1.5 eV too narrow.", "r²SCAN+U+rVV10 can choose the wrong magnetic order, or give one to a crystal that really has none."], "caution": "Some of these results are doubtful; see the notes after them.", "values": {"formation_energy_eV_per_atom": -0.869, "energy_above_hull_meV_per_atom": 59, "band_gap_eV": 0.41, "gap_is_direct": false, "least_direct_gap_eV": 0.66, "density_g_per_cm3": 5.11, "volume_Å3_per_atom": 30.75, "magnetic_order": "ferromagnetic", "kind_of_order_is_decided_in_this_method": false, "net_moment_μB_per_formula_unit": 4.0, "formation_energy_with_spin_orbit_eV_per_atom": -0.866, "band_gap_with_spin_orbit_eV": 0.39, "dimensions_of_bonding": 3, "is_polar": false, "nearest_neighbours_Å": {"Mn–Br": 2.44, "Hg–Br": 2.61, "K–Br": 3.24}, "neighbours": {"K": "6 Br (4 at 3.24 and 2 at 3.31 Å)", "Hg": "5 Br at 2.61 to 3.24 Å", "Mn": "6 Br (2 at 2.44, 2 at 2.55 and 2 at 2.77 Å) [MnBr₆ octahedron, uneven bonds]", "Br1": "1 Hg at 2.67 Å, 1 Mn at 2.77 Å (Hg–Br–Mn 110°) and 1 K at 3.31 Å", "Br2": "1 Mn at 2.44 Å, 1 K at 3.24 Å and 1 Hg at 3.24 Å", "Br3": "1 Mn at 2.55 Å and 1 Hg at 2.61 Å (Mn–Br–Hg 98°)", "Br4": "2 Hg at 2.61 and 2.93 Å (94° apart) and 1 K at 3.24 Å"}, "shortest_distances_of_other_pairs_Å": {"Hg–Mn": 3.91}, "lowest_mixture_of_other_formulas": [{"formula": "HgBr2", "space_group": "Cmc2_1", "share_of_atoms": 0.5, "formation_energy_eV_per_atom": -0.542, "structure_is_from": "the Materials Project"}, {"formula": "KMnBr3", "space_group": "Pnma", "share_of_atoms": 0.208, "formation_energy_eV_per_atom": -1.572, "structure_is_from": "the Materials Project"}, {"formula": "KBr3", "space_group": "Pnma", "share_of_atoms": 0.167, "formation_energy_eV_per_atom": -1.036, "structure_is_by_analogy": true}, {"formula": "MnBr2", "space_group": "P-3m1", "share_of_atoms": 0.125, "formation_energy_eV_per_atom": -1.259, "structure_is_from": "the Materials Project"}], "energy_above_that_mixture_meV_per_atom": 59}, "structure": {"cell": {"a": 6.629, "b": 6.835, "c": 8.895, "alpha": 110, "beta": 93.41, "gamma": 100.58}, "sites": [["K", "1a", 0, 0, 0], ["Hg", "2i", 0.4792, 0.7307, 0.2119], ["Mn", "1b", 0, 0, 0.5], ["Br", "2i", 0.0726, 0.7036, 0.2169], ["Br", "2i", 0.1706, 0.8293, 0.6552], ["Br", "2i", 0.3412, 0.2509, 0.5124], ["Br", "2i", 0.4732, 0.2728, 0.0778]], "relaxed_in": "r²SCAN+U+rVV10 (U = 1.7 eV on Mn)", "before_relaxation": {"source": "a calculated one from the Alexandria database", "space_group": "P-1", "cell": {"a": 6.92, "b": 7.526, "c": 9.223, "alpha": 110.4, "beta": 94.93, "gamma": 98.02}, "sites": [["K", "1a", 0, 0, 0], ["Hg", "2i", 0.4841, 0.7047, 0.2052], ["Mn", "1b", 0, 0, 0.5], ["Br", "2i", 0.1134, 0.7515, 0.222], ["Br", "2i", 0.1838, 0.8641, 0.6553], ["Br", "2i", 0.2899, 0.2625, 0.5366], ["Br", "2i", 0.4446, 0.2825, 0.0704]]}}, "notes_on_the_results": {"notes": ["DFT reaches this structure both by itself and after a learned potential has taken the relaxation's first steps. No distortion of lower symmetry was looked for, except any that an order of spins or orbitals brings, so the crystal may be unstable against one.", "The crystal's relaxation moved far from the starting structure.", "Through its 5 Br, Hg shares edges with 1 Hg and 1 Mn, and a corner with 1 Mn. Through its 6 Br, Mn shares edges with 2 Hg, and corners with 2 Hg. That count leaves out K.", "The magnetic order is undecided, since the lowest states are too close to rank with confidence.", "The gap depends on the order: in r²SCAN+U+rVV10 and on the same k-points, another state, with opposed spins and no net moment, has a gap that is 0.19 eV wider.", "Occupations of the d shells' natural orbitals, out of 1 for each spin, with U = 1.7 eV on Mn: Mn, majority 1.00 × 3, 0.99, 0.73 and minority 0.23, 0.13, 0.05 × 2, 0.03.", "The electrons with a U may settle in several states, and this is the lowest that a search found in this cell.", "The band gap is indirect, from the zone-boundary point k = (0, 0.5, 0) to the zone-boundary point k = (0.5, −0.5, 0.5). Both edges of the gap belong to the majority spin. The least direct gap within one spin lies at a point near k = (−0.28, 0.28, 0.25). Here k is in the reciprocal axes of the conventional cell."]}, "run_times": {"relaxation_and_ground_state": ["The learned potential PET-OMat, first guess at the structure, which DFT may not use (12 atoms): 10 s on 4 vCPUs (Intel Xeon).", "r²SCAN+U+rVV10 single point, 26 runs (spin-polarised): from 6 s (12 atoms, 24 k-points) to 78 s (12 atoms, 144 k-points) on 16 vCPUs, summing to 7.5 min.", "r²SCAN+U+rVV10 single point, 2 runs (12 atoms, 18 k-points, spin-polarised, light settings): 10 to 14 s each on 4 vCPUs (Intel Xeon).", "r²SCAN+U+rVV10 search for the lowest filling of the orbitals, 3 runs (12 atoms, spin-polarised, light settings): from 27 s (12 k-points) to 65 s (8 k-points) on 4 vCPUs (Intel Xeon), summing to 2.6 min.", "r²SCAN+U+rVV10 relaxation, 5 runs (12 atoms, spin-polarised): from 11 s (60 k-points, 2 steps) to 67 s (60 k-points, 10 steps) on 16 vCPUs (Intel Xeon), summing to 2.6 min.", "r²SCAN+U+rVV10 single point with band energies, 3 runs (12 atoms, spin-polarised): from 13 s (40 k-points, bands at 19 k-points) to 47 s (120 k-points, bands at 29 k-points) on 16 vCPUs (Intel Xeon), summing to 91 s.", "r²SCAN+U+rVV10+SOC single point with band energies (12 atoms, 40 k-points, bands at 19 k-points): 35 s on 16 vCPUs (Intel Xeon).", "Together these used 3.5 vCPU-hours."]}}